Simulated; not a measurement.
{"formula": "Ca2Zn2Ga", "space_group": "Immm", "property": "electric field gradients and quadrupole couplings", "method": {"name": "r²SCAN", "program": "dft", "known_error": "In our tests on 74 crystals, 83 quadrupole couplings of various elements lay typically 10% from the measured ones, and within 25% four times in five, though small ones can be far off."}, "notes": ["The gradients are for atoms at rest. Vzz is the tensor's principal value of largest size. A coupling is the size of eQVzz/h, for the isotope's tabulated quadrupole moment Q (Stone, IAEA, INDC(NDS)-0833, 2021)."], "caution": "Some of these results are doubtful; see the notes after them.", "structure": {"cell": {"a": 4.393, "b": 5.365, "c": 9.448}, "sites": [["Ca", "4i", 0, 0, 0.3043], ["Zn", "4g", 0, 0.2608, 0], ["Ga", "2b", 0, 0.5, 0.5]], "relaxed_in": "r²SCAN", "starting_structure": "a calculated one from the Alexandria database"}, "values": {"sites": {"Ca": {"Vzz_1e21_V_per_m2": 1.08, "asymmetry": 0.13, "isotope": "43Ca", "quadrupole_coupling_size_MHz": 1.06, "highest_NQR_line_MHz": 0.227}, "Zn": {"Vzz_1e21_V_per_m2": 1.96, "asymmetry": 0.96, "isotope": "67Zn", "quadrupole_coupling_size_MHz": 5.79, "highest_NQR_line_MHz": 1.54}, "Ga": {"Vzz_1e21_V_per_m2": 4.04, "asymmetry": 0.41, "Vzz_axis": "along c", "isotope": "69Ga", "quadrupole_coupling_size_MHz": 16.7, "highest_NQR_line_MHz": 8.57}}}, "ground_state": {"method": "r²SCAN", "program": "dft", "energy_above_hull_meV_per_atom": 24, "magnetic_order": "none"}, "notes_on_the_results": {"notes": ["By Löwdin's projections, Ga's p orbital along the axis of Vzz holds 1.10 electrons, and the two across it 1.13 each on average. These counts move charge from anions to cations, so they compare only between sites with like neighbours, and to about 0.03 electron. In our tests an imbalance of under 0.2 electron followed the gradient poorly.", "At Ca and Zn, a coarser mesh of k-points may change the gradient by up to a quarter, or by 0.04 × 10²¹ V/m² where it is small.", "Where the asymmetry is near 1, Vzz's sign and axis say little."]}, "run_times": {"this_property": ["r²SCAN single point with electric field gradients (5 atoms, 3,645 k-points): 28 s on 16 vCPUs (Intel Xeon).", "r²SCAN single point with electric field gradients (5 atoms, 1,944 k-points): 41 s on 4 vCPUs (Intel Xeon).", "r²SCAN single point (5 atoms, 784 k-points): 21 s on 4 vCPUs (Intel Xeon).", "Together these used 12 vCPU-minutes."]}}